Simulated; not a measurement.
{"subject": "Diffusion of S in place of Ni, with one Ni vacancy, along the Σ5 (210)[001] symmetric tilt boundary of NiSi2 (fluorite)", "series": ["Vacancies, alone or with a guest, diffusing along the Σ5 (210)[001] symmetric tilt boundary of NiSi2 (fluorite), in which the moving element changes", "Diffusion of S in place of Ni, with one Ni vacancy, along grain boundaries of NiSi2 (fluorite), in which the boundary changes"], "method": "Plane-wave PAW r²SCAN, at a cutoff of 480 eV, with no spin–orbit coupling, zero-point energy, tunnelling or entropy. The periodic cell has 252 sites and one defect, 10.8 Å from its images. Its size is fixed, as are the atoms at its second boundary, 12.9 Å away. The perfect crystal's cell has 96 sites, and meshes that are about as dense. A learned potential proposed the defect's forms and the hops between them, some of several atoms at once, within about 4.5 Å of the boundary. An optimiser of ours then relaxed on r²SCAN's forces the forms that might be lowest, and the forms and saddles of the lowest routes, aiming at 0.03 eV/Å, on 3 k-points and with a Gaussian smearing of 0.25 eV. Those runs had no spin. It passed by those of the host's hops that the potential, corrected by the case's DFT results, put about 0.3 eV or more under their route's top. For some lesser hop it found only a path that stays under the route's top, and no saddle. Hops in which atoms pass from site to site in a ring round the cell, or that take an antisite about half its width from the rest of the defect, were left out. Each relaxed hop was traced from end to end, in steps that move no atom by more than about 1 Å, so a short one may have no points but its ends and its top. No frequencies were calculated. Each energy is a single point on 19 k-points, with a search for lower electronic states, extrapolated from a smearing of 0.15 eV. There the program solves a few k-points and interpolates to the rest, and the search's trials take a coarser mesh. The other methods are such single points on r²SCAN's deciding structures, on 19 k-points, scaled to their own volume of NiSi2: PBEsol (360 eV, lengths × 1.0007) and RPBE (360 eV, lengths × 1.0174). Lengths, charges and moments are r²SCAN's. A route is a chain of hops that carries S on without end, at least partly along the named direction, and its migration barrier is its highest point over that defect's lowest form. A guest and its vacancy or extra atom travel together, within about half the cell's width, so routes on which they part are left out. Of the host's atoms only Ni was sent from site to site, so forms and routes with antisites weren't sought, though any that turned up count. They could raise or lower the barrier. Each migration barrier counts from the lowest state in its own cell, so where the boundary binds the mover it can have a higher one than the crystal and still carry more.", "known_errors": "In random cases without a gap, a second search, twice as hard and on another potential, changed the easiest direction's value by 0.03 eV on average (2% of the mean value), and by over 0.1 eV in 4 of 32, and the other direction's by 0.02 eV on average (1% of the mean value), and by over 0.1 eV in 3 of 32. In tests, mostly of metals' grain boundaries, a new search in a cell of about twice the area changed the easiest direction's value by 0.15 eV on average (8% of the mean value), and by over 0.1 eV in 7 of 12, and the other direction's by 0.13 eV on average (6% of the mean value), and by over 0.1 eV in 3 of 11. One ordered boundary or interface at 0 K isn't a real one, which is more disordered and has many routes. ", "lab_check": "Too few measurements could be compared to pass or fail our migration barriers in conducting compounds. The mean error of r²SCAN was 1.56 eV for 3 loosely measured activation energies of guests in films of TiN (205% of their size, with all of ours too high). Such measurements disagree widely, and a film may have open gaps between its grains.", "clean_boundary": {"method": "r²SCAN", "crystal": "fluorite", "sigma": 5, "disorientation_deg": 36.87, "energy_J_m2": 0.953, "excess_volume_A": 0.22, "roomiest_hole_radius_A": 2.45, "roomiest_hole_radius_in_the_bulk_A": 2.33, "repeat_in_coincidence_cells": 2, "found_by": "A search of 6,243 trials on interatomic potentials, ranked by the learned PET-MAD, varied the grains' slide, the boundary's number of atoms and its repeat, at the crystal's composition. r²SCAN relaxed the lowest candidates, and this is the lowest of those that ended soundly, or the simplest that ties with it. Another form lies within 3% of its energy.", "parted_faces": "That work of separation is to the faces that its cut leaves. "}, "doubts": ["At the boundary a lone Ni vacancy's lowest route passes through antisites in r²SCAN. Those weren't sought systematically beside the guest, so the guest's barrier may be too high, and its values don't compare with that vacancy's.", "Some of these results are doubtful; see the notes after them."], "in_the_perfect_crystal": [{"defect": "S in place of Ni, with one Ni vacancy", "searched": {"PET-MAD": {"starts": 108, "forms": 54, "paths": 470}, "r²SCAN": {"forms": 6, "paths": 4, "further_tops_looked_at": 6}}, "forms": [{"form": "A", "S": {"neighbours_A": {"Si": [2.25, 2.27, 2.57], "Ni": [2.49, 2.52]}, "next_atom_beyond_those_A": 2.94, "Voronoi_volume_A3": 16.1, "from_the_nearest_Ni_site_A": 1.96, "Bader_charge_e": -1.11}, "antisites": ["Si on Ni, 3.8 Å from the empty site"], "atoms_between_sites": ["S"], "element_of_the_empty_site": "Ni", "emptiest_Ni_site_before_it_was_emptied": {"neighbours_A": {"Si": [2.33, 2.33, 2.33, 2.33, 2.33, 2.33, 2.33, 2.33]}, "next_atom_beyond_those_A": 3.81, "Voronoi_volume_A3": 11.0}, "nearest_atom_to_that_site_now_A": 0.19, "S_to_that_A": 3.13, "host_atoms_well_off_their_sites": 1, "over_the_lowest_form_eV": {"r²SCAN": 0.0}}, {"form": "B", "S": {"neighbours_A": {"Ni": [2.11], "Si": [2.15, 2.26]}, "next_atom_beyond_those_A": 2.65, "Voronoi_volume_A3": 15.3, "from_the_nearest_Ni_site_A": 1.34, "Bader_charge_e": -1.27}, "antisites": ["Si on Ni, 3.8 Å from the empty site"], "atoms_between_sites": ["Ni", "S"], "element_of_the_empty_site": "Ni", "emptiest_Ni_site_before_it_was_emptied": {"neighbours_A": {"Si": [2.33, 2.33, 2.33, 2.33, 2.33, 2.33, 2.33, 2.33]}, "next_atom_beyond_those_A": 3.81, "Voronoi_volume_A3": 11.0}, "nearest_atom_to_that_site_now_A": 0.23, "S_to_that_A": 3.24, "host_atoms_well_off_their_sites": 2, "over_the_lowest_form_eV": {"r²SCAN": 2.01}}, {"form": "C", "S": {"neighbours_A": {"Si": [2.11, 2.27, 2.51], "Ni": [2.19]}, "next_atom_beyond_those_A": 2.89, "Voronoi_volume_A3": 14.9, "from_the_nearest_Ni_site_A": 1.18, "Bader_charge_e": -1.37}, "antisites": ["Ni on Si, 2.3 Å from the empty site", "Si on Ni, 3.8 Å from the empty site"], "atoms_between_sites": ["S"], "element_of_the_empty_site": "Ni", "emptiest_Ni_site_before_it_was_emptied": {"neighbours_A": {"Si": [2.33, 2.33, 2.33, 2.33, 2.33, 2.33, 2.33, 2.33]}, "next_atom_beyond_those_A": 3.81, "Voronoi_volume_A3": 11.0}, "nearest_atom_to_that_site_now_A": 0.24, "S_to_that_A": 3.67, "host_atoms_well_off_their_sites": 2, "over_the_lowest_form_eV": {"r²SCAN": 2.05}}], "main_hops": [{"hop": 1, "between_forms": ["C", "B"], "atoms_that_move_A": [["S", 1.54], ["Ni", 1.31], ["Si", 0.88]], "S_at_the_top": {"neighbours_A": {"Ni": [2.04], "Si": [2.1]}, "next_atom_beyond_those_A": 2.41, "Voronoi_volume_A3": 13.8, "Bader_charge_e": -1.25}, "top_over_its_two_ends_eV": {"r²SCAN": [0.6, 0.64]}, "top_over_the_lowest_form_eV": {"r²SCAN": 2.65}}], "lowest_route_in_any_direction": {"hops_in_a_repeat": 17, "repeat_A": 3.8, "highest_hop": 1, "migration_barrier_eV": {"r²SCAN": 2.65, "PBEsol": 2.31, "RPBE": 2.17}}}], "at_the_boundary": [{"defect": "S in place of Ni, with one Ni vacancy", "searched": {"PET-MAD": {"starts": 683, "forms": 630, "paths": 397}, "r²SCAN": {"forms": 35, "paths": 19, "further_tops_looked_at": 18}}, "forms": [{"form": "A", "S": {"height_A": 1.13, "neighbours_A": {"Si": [2.17, 2.17], "Ni": [2.17]}, "next_atom_beyond_those_A": 2.95, "Voronoi_volume_A3": 16.6, "from_the_nearest_Ni_site_A": 1.63, "Bader_charge_e": -1.29}, "emptiest_Ni_site_before_it_was_emptied": {"height_A": 1.6, "neighbours_A": {"Si": [2.25, 2.26, 2.27, 2.28, 2.31, 2.32, 2.36]}, "next_atom_beyond_those_A": 3.52, "Voronoi_volume_A3": 11.6}, "nearest_atom_to_that_site_now_A": 2.09, "S_to_that_A": 3.22, "host_atoms_well_off_their_sites": 1, "over_the_lowest_form_eV": {"r²SCAN": 0.0}}, {"form": "B", "S": {"height_A": 1.34, "neighbours_A": {"Si": [2.19, 2.21, 2.32]}, "next_atom_beyond_those_A": 2.93, "Voronoi_volume_A3": 17.8, "from_the_nearest_Ni_site_A": 1.07, "Bader_charge_e": -1.42}, "emptiest_Ni_site_before_it_was_emptied": {"height_A": 0.41, "neighbours_A": {"Si": [2.31, 2.39, 2.43, 2.43, 2.45, 2.47, 2.5, 2.67, 2.76]}, "next_atom_beyond_those_A": 3.65, "Voronoi_volume_A3": 12.9}, "nearest_atom_to_that_site_now_A": 1.94, "S_to_that_A": 4.05, "host_atoms_well_off_their_sites": 2, "over_the_lowest_form_eV": {"r²SCAN": 0.65}}, {"form": "C", "S": {"height_A": 1.22, "neighbours_A": {"Si": [2.18, 2.29, 2.32], "Ni": [2.68]}, "next_atom_beyond_those_A": 3.12, "Voronoi_volume_A3": 17.7, "from_the_nearest_Ni_site_A": 1.92, "Bader_charge_e": -1.35}, "emptiest_Ni_site_before_it_was_emptied": {"height_A": 0.41, "neighbours_A": {"Si": [2.31, 2.39, 2.43, 2.43, 2.45, 2.47, 2.5, 2.67, 2.76]}, "next_atom_beyond_those_A": 3.65, "Voronoi_volume_A3": 12.9}, "nearest_atom_to_that_site_now_A": 2.27, "S_to_that_A": 2.58, "host_atoms_well_off_their_sites": 2, "over_the_lowest_form_eV": {"r²SCAN": 1.09}}, {"form": "D", "S": {"height_A": 0.29, "neighbours_A": {"Ni": [2.1], "Si": [2.12]}, "next_atom_beyond_those_A": 2.51, "Voronoi_volume_A3": 15.0, "from_the_nearest_Ni_site_A": 2.26}, "antisites": ["Ni on Si, 2.8 Å from the empty site"], "atoms_between_sites": ["S", "Si", "Si"], "element_of_the_empty_site": "Ni", "emptiest_Ni_site_before_it_was_emptied": {"height_A": 1.6, "neighbours_A": {"Si": [2.25, 2.26, 2.27, 2.28, 2.31, 2.32, 2.36]}, "next_atom_beyond_those_A": 3.52, "Voronoi_volume_A3": 11.6}, "nearest_atom_to_that_site_now_A": 2.0, "S_to_that_A": 2.28, "host_atoms_well_off_their_sites": 3, "over_the_lowest_form_eV": {"r²SCAN": 2.77}}], "main_hops": [{"hop": 1, "between_forms": ["C", "B"], "atoms_that_move_A": [["S", 2.43], ["Si", 1.0], ["Si", 0.98]], "S_at_the_top": {"height_A": 1.16, "neighbours_A": {"Si": [2.1, 2.22, 2.52]}, "next_atom_beyond_those_A": 2.94, "Voronoi_volume_A3": 18.5, "Bader_charge_e": -1.39}, "top_over_its_two_ends_eV": {"r²SCAN": [1.0, 1.45]}, "top_over_the_lowest_form_eV": {"r²SCAN": 2.09}}, {"hop": 2, "between_forms": ["C", "D"], "atoms_that_move_A": [["Ni", 2.24], ["S", 0.95]], "S_at_the_top": {"height_A": 0.53, "neighbours_A": {"Si": [2.13], "Ni": [2.15]}, "next_atom_beyond_those_A": 2.41, "Voronoi_volume_A3": 16.2, "Bader_charge_e": -1.16}, "top_over_its_two_ends_eV": {"r²SCAN": [2.04, 0.36]}, "top_over_the_lowest_form_eV": {"r²SCAN": 3.13}}], "lowest_route_along_[001]": {"hops_in_a_repeat": 18, "repeat_A": {"[001]": 2.69, "[1-20]": 6.02}, "highest_hop": 2, "migration_barrier_eV": {"r²SCAN": 3.13, "PBEsol": 2.39, "RPBE": 2.44}}, "lowest_route_along_[1-20]": {"hops_in_a_repeat": 18, "repeat_A": {"[001]": 2.69, "[1-20]": 6.02}, "highest_hop": 2, "migration_barrier_eV": {"r²SCAN": 3.13, "PBEsol": 2.39, "RPBE": 2.44}}}], "result": {"in the perfect crystal": {"migration_barrier_eV": {"r²SCAN": 2.65, "PBEsol": 2.31, "RPBE": 2.17}}, "along [001]": {"migration_barrier_eV": {"r²SCAN": 3.13, "PBEsol": 2.39, "RPBE": 2.44}}, "along [1-20]": {"migration_barrier_eV": {"r²SCAN": 3.13, "PBEsol": 2.39, "RPBE": 2.44}}, "segregation_energy_eV_negative_if_bound": {"r²SCAN": -3.03, "PBEsol": -2.39, "RPBE": -2.43}, "easiest_top_over_the_lowest_state_in_the_perfect_crystal_eV": {"r²SCAN": 0.1, "PBEsol": 0.0, "RPBE": 0.01}, "easiest_direction_less_the_perfect_crystal_eV": {"r²SCAN": 0.48, "PBEsol": 0.08, "RPBE": 0.27}, "agreement": "The methods agree on the sign. In r²SCAN, PBEsol and RPBE the migration barrier is higher along the boundary. They span 0.40 eV, or 83% of the largest.", "with_the_segregation_energy_counted": {"about": "That difference plus the segregation energy is the change in the activation energy of the flux that this defect carries, while it's dilute and in equilibrium with the perfect crystal. A strongly bound one soon fills its sites, and then gains less. Another defect may carry more.", "easiest_direction_less_the_perfect_crystal_eV": {"r²SCAN": -2.55, "PBEsol": -2.31, "RPBE": -2.16}, "agreement": "The methods agree on the sign. In r²SCAN, PBEsol and RPBE that flux has a lower activation energy along the boundary. They span 0.39 eV, or 15% of the largest."}, "log10_rates": {"about": "The common logarithm of (kT/h) exp(−E/kT), per second, with that migration barrier as E. The prefactor is assumed, and entropies and correlation are left out, so it may be off by a few powers of ten. It's for a defect that is already there.", "at_100_C": {"easiest direction": {"r²SCAN": -29.4, "PBEsol": -19.4, "RPBE": -20.1, "spread": 10.0}, "perfect crystal": {"r²SCAN": -22.9, "PBEsol": -18.3, "RPBE": -16.4, "spread": 6.5}}, "at_400_C": {"easiest direction": {"r²SCAN": -10.3, "PBEsol": -4.7, "RPBE": -5.1, "spread": 5.6}, "perfect crystal": {"r²SCAN": -6.7, "PBEsol": -4.1, "RPBE": -3.1, "spread": 3.6}}}}, "structures": {"of": "S in place of Ni, with one Ni vacancy, at the boundary, relaxed in r²SCAN", "cell_A": [[10.7722, 0.0, 0.0], [5.3861, 12.0437, 0.0], [0.0, 0.0, 25.7388]], "boundary_at_z_A": 12.87, "symbols": "Si Si Si Si Si Si Si Si Si Si Si Si Si Si Si Si Si Si Si Si Si Si Si Si Si Si Si Si Ni Ni Ni Ni Ni Ni Ni Ni Ni Ni Ni Ni Ni Ni Si Si Si Si Si Si Si Si Si Si Si Si Si Si Si Si Si Si Si Si Si Si Si Si Si Si Si Si Si Si Si Si Si Si Si Si Si Si Si Si Si Si Si Si Si Si Si Si Si Si Si Si Si Si Si Si Si Si Si Si Si Si Si Si Si Si Si Si Si Si Si Si Si Si Si Si Si Si Si Si Si Si Si Si Si Si Si Si Si Si Si Si Si Si Si Si Si Si Si Si Si Si Si Si Si Si Si Si Si Si Si Si Si Si Si Si Si Si Si Si Si Si Si Si Si Si Si Si Si Si Si Si Si Si Si Si Si Si Si Si Ni Ni Ni Ni Ni Ni Ni Ni Ni Ni Ni Ni Ni Ni Ni Ni Ni Ni Ni Ni Ni Ni Ni Ni Ni Ni Ni Ni Ni Ni Ni Ni Ni Ni Ni Ni Ni Ni Ni Ni Ni Ni Ni Ni Ni Ni Ni Ni Ni Ni Ni Ni Ni Ni Ni Ni Ni Ni Ni Ni Ni Ni Ni Ni Ni Ni Ni Ni S", "lowest_form_A": [[1.38, 4.05, 0.1], [4.01, 4.06, 0.12], [-1.51, 4.12, 0.16], [4.1, 9.95, 0.28], [1.2, 1.73, 1.26], [6.46, 7.84, 1.29], [1.62, 7.74, 1.3], [3.99, 5.5, 23.76], [6.82, 5.53, 23.78], [1.36, 5.6, 23.8], [-1.44, 5.64, 23.81], [6.92, 7.82, 24.72], [3.88, 7.79, 24.83], [2.76, 2.06, 25.24], [9.46, 10.07, 0.1], [12.09, 10.08, 0.12], [6.57, 10.14, 0.16], [12.18, 15.97, 0.28], [9.27, 7.75, 1.26], [14.54, 13.86, 1.29], [9.7, 13.76, 1.3], [12.07, 11.52, 23.76], [14.9, 11.56, 23.78], [9.44, 11.62, 23.8], [6.64, 11.66, 23.81], [15.0, 13.84, 24.72], [11.96, 13.81, 24.83], [10.84, 8.08, 25.24], [2.7, 5.97, 0.09], [7.93, 6.08, 0.41], [4.0, 7.81, 1.36], [-0.06, 3.63, 1.92], [2.58, 9.78, 1.99], [2.78, 9.78, 24.13], [-0.1, 3.77, 24.14], [10.78, 11.99, 0.09], [16.01, 12.1, 0.41], [12.08, 13.83, 1.36], [8.02, 9.65, 1.92], [10.65, 15.8, 1.99], [10.86, 15.8, 24.13], [7.97, 9.79, 24.14], [3.98, 5.64, 2.29], [1.37, 5.44, 2.31], [-1.4, 5.47, 2.36], [6.72, 5.47, 2.42], [4.03, 9.01, 3.58], [1.35, 3.01, 3.62], [4.01, 3.03, 3.7], [-1.33, 3.02, 3.71], [1.33, 6.62, 4.83], [-1.3, 6.6, 4.84], [4.05, 6.58, 4.87], [6.77, 6.59, 4.9], [4.03, 4.21, 6.0], [4.05, 10.2, 5.96], [1.38, 4.2, 6.01], [-1.32, 4.18, 6.0], [6.75, 7.76, 7.27], [1.4, 1.75, 7.18], [4.07, 7.76, 7.27], [1.42, 7.75, 7.28], [-1.33, 5.35, 8.43], [1.38, 5.36, 8.45], [6.73, 5.3, 8.47], [4.11, 5.3, 8.48], [6.66, 8.94, 9.66], [1.33, 2.93, 9.56], [4.19, 8.93, 9.67], [1.37, 8.93, 9.54], [1.47, 6.45, 10.91], [-1.29, 6.54, 10.76], [3.97, 6.34, 10.99], [7.12, 6.01, 11.1], [-1.78, 4.35, 11.79], [1.53, 4.21, 11.99], [2.78, 9.84, 12.31], [4.08, 7.85, 12.82], [1.41, 7.94, 13.05], [6.73, 7.62, 12.82], [1.33, 2.1, 13.24], [4.12, 10.37, 14.21], [-1.05, 4.18, 14.13], [3.79, 4.29, 14.21], [1.36, 6.39, 15.17], [3.97, 6.63, 15.16], [6.77, 6.61, 15.27], [-1.33, 6.6, 15.37], [1.35, 3.05, 16.5], [4.02, 9.01, 16.46], [1.32, 9.03, 16.57], [6.73, 9.02, 16.5], [4.01, 5.45, 17.74], [6.68, 5.46, 17.73], [1.34, 5.45, 17.76], [-1.41, 5.45, 17.79], [1.35, 7.84, 18.87], [1.34, 1.85, 18.92], [4.0, 7.83, 18.85], [6.7, 7.85, 18.89], [-1.36, 4.3, 20.14], [4.02, 10.28, 20.11], [1.33, 4.28, 20.17], [4.02, 4.26, 20.18], [6.7, 6.69, 21.31], [4.03, 6.67, 21.32], [-1.36, 6.73, 21.34], [1.31, 6.7, 21.37], [-1.39, 3.11, 22.43], [4.05, 9.08, 22.42], [1.31, 3.09, 22.52], [4.03, 3.05, 22.52], [12.06, 11.66, 2.28], [9.45, 11.46, 2.3], [6.68, 11.5, 2.34], [14.8, 11.5, 2.41], [12.1, 15.03, 3.6], [9.42, 9.02, 3.64], [12.1, 9.03, 3.68], [6.76, 9.03, 3.72], [9.42, 12.64, 4.82], [6.78, 12.62, 4.83], [12.1, 12.62, 4.86], [14.85, 12.62, 4.88], [12.12, 10.22, 5.95], [12.14, 16.22, 6.0], [9.46, 10.21, 5.97], [6.77, 10.21, 5.97], [14.83, 13.78, 7.17], [9.42, 7.75, 7.26], [12.12, 13.78, 7.28], [9.45, 13.78, 7.3], [6.81, 11.29, 8.42], [9.48, 11.33, 8.4], [14.8, 11.3, 8.39], [12.13, 11.32, 8.44], [14.88, 14.96, 9.54], [9.52, 8.91, 9.52], [12.14, 14.95, 9.64], [9.43, 14.99, 9.66], [9.5, 12.52, 10.93], [6.9, 12.51, 10.56], [12.13, 12.42, 10.96], [14.72, 12.53, 10.56], [7.7, 9.67, 12.32], [9.95, 10.23, 11.96], [10.67, 15.94, 12.39], [12.11, 14.01, 13.0], [9.44, 13.95, 13.03], [14.85, 14.05, 13.14], [9.41, 7.94, 13.08], [12.16, 16.33, 14.23], [6.71, 10.4, 14.29], [11.92, 10.26, 14.12], [9.48, 12.42, 15.17], [12.05, 12.59, 15.21], [14.72, 12.69, 15.41], [6.83, 12.67, 15.45], [9.44, 9.04, 16.5], [12.06, 15.12, 16.59], [9.46, 15.08, 16.63], [14.76, 15.06, 16.64], [12.1, 11.44, 17.73], [14.78, 11.46, 17.72], [9.43, 11.46, 17.76], [6.71, 11.47, 17.77], [9.42, 13.85, 18.89], [9.4, 7.87, 18.89], [12.09, 13.85, 18.9], [14.77, 13.89, 18.93], [6.71, 10.3, 20.09], [12.07, 16.32, 20.16], [9.41, 10.29, 20.17], [12.1, 10.28, 20.17], [14.78, 12.71, 21.31], [12.11, 12.68, 21.32], [6.72, 12.75, 21.34], [9.39, 12.72, 21.38], [6.7, 9.12, 22.42], [12.13, 15.1, 22.44], [9.38, 9.11, 22.51], [12.12, 9.07, 22.51], [0.01, 7.22, 3.01], [5.46, 7.23, 3.21], [2.66, 4.86, 4.16], [5.41, 10.86, 4.17], [2.7, 8.38, 5.47], [0.07, 2.39, 5.43], [0.02, 5.98, 6.66], [5.41, 5.95, 6.67], [5.42, 9.6, 7.69], [2.71, 3.57, 7.78], [0.04, 1.09, 8.88], [2.8, 7.1, 9.1], [0.02, 4.73, 10.26], [5.42, 4.7, 10.3], [2.6, 2.23, 11.29], [2.67, 6.02, 13.09], [-2.56, 5.91, 13.54], [1.34, 4.2, 14.25], [5.4, 8.4, 14.66], [2.86, 2.31, 14.93], [5.32, 4.89, 15.95], [-0.09, 4.8, 16.12], [2.68, 7.19, 17.0], [-0.02, 1.22, 17.16], [2.69, 3.65, 18.39], [5.34, 9.65, 18.29], [5.35, 6.06, 19.53], [-0.01, 6.09, 19.54], [-0.04, 2.47, 20.67], [2.69, 8.45, 20.64], [5.37, 10.94, 21.88], [2.67, 4.91, 21.96], [5.37, 7.29, 23.12], [-0.04, 7.33, 23.13], [8.1, 13.25, 3.01], [13.53, 13.26, 3.21], [10.74, 10.88, 4.13], [13.49, 16.88, 4.2], [10.76, 14.42, 5.49], [8.14, 8.38, 5.48], [8.12, 11.98, 6.64], [13.45, 11.98, 6.64], [13.5, 15.59, 7.76], [10.81, 9.56, 7.7], [8.03, 7.12, 9.09], [10.78, 13.12, 9.1], [8.24, 10.64, 10.24], [13.45, 10.66, 10.19], [10.84, 8.22, 11.25], [13.58, 14.28, 11.27], [10.82, 12.06, 13.08], [5.39, 12.27, 13.76], [13.38, 14.48, 14.89], [10.84, 8.32, 14.84], [13.41, 10.82, 15.94], [8.07, 10.82, 16.06], [10.79, 13.22, 17.06], [8.04, 7.22, 17.11], [10.77, 9.66, 18.39], [13.39, 15.7, 18.41], [13.44, 12.07, 19.51], [8.07, 12.1, 19.55], [8.04, 8.48, 20.64], [10.75, 14.46, 20.66], [13.45, 16.98, 21.91], [10.76, 10.92, 21.96], [13.45, 13.31, 23.11], [8.04, 13.35, 23.14], [5.42, 11.46, 11.74]], "top_of_the_easiest_route_A": [[1.38, 4.05, 0.1], [4.01, 4.06, 0.12], [-1.51, 4.12, 0.16], [4.1, 9.95, 0.28], [1.2, 1.73, 1.26], [6.46, 7.84, 1.29], [1.62, 7.74, 1.3], [3.99, 5.5, 23.76], [6.82, 5.53, 23.78], [1.36, 5.6, 23.8], [-1.44, 5.64, 23.81], [6.92, 7.82, 24.72], [3.88, 7.79, 24.83], [2.76, 2.06, 25.24], [9.46, 10.07, 0.1], [12.09, 10.08, 0.12], [6.57, 10.14, 0.16], [12.18, 15.97, 0.28], [9.27, 7.75, 1.26], [14.54, 13.86, 1.29], [9.7, 13.76, 1.3], [12.07, 11.52, 23.76], [14.9, 11.56, 23.78], [9.44, 11.62, 23.8], [6.64, 11.66, 23.81], [15.0, 13.84, 24.72], [11.96, 13.81, 24.83], [10.84, 8.08, 25.24], [2.7, 5.97, 0.09], [7.93, 6.08, 0.41], [4.0, 7.81, 1.36], [-0.06, 3.63, 1.92], [2.58, 9.78, 1.99], [2.78, 9.78, 24.13], [-0.1, 3.77, 24.14], [10.78, 11.99, 0.09], [16.01, 12.1, 0.41], [12.08, 13.83, 1.36], [8.02, 9.65, 1.92], [10.65, 15.8, 1.99], [10.86, 15.8, 24.13], [7.97, 9.79, 24.14], [3.98, 5.64, 2.29], [1.36, 5.44, 2.3], [-1.4, 5.47, 2.35], [6.72, 5.47, 2.42], [4.02, 9.01, 3.59], [1.34, 3.0, 3.65], [4.0, 3.02, 3.68], [-1.31, 3.01, 3.74], [1.32, 6.62, 4.83], [-1.32, 6.6, 4.82], [4.02, 6.6, 4.85], [6.78, 6.61, 4.87], [4.04, 4.22, 5.95], [4.05, 10.19, 5.99], [1.39, 4.23, 6.01], [-1.33, 4.19, 6.0], [6.74, 7.77, 7.2], [1.39, 1.76, 7.3], [4.03, 7.76, 7.26], [1.34, 7.78, 7.26], [-1.35, 5.37, 8.44], [1.36, 5.35, 8.41], [6.78, 5.35, 8.34], [4.22, 5.42, 8.58], [6.62, 8.9, 9.66], [1.4, 2.94, 9.55], [4.12, 8.96, 9.69], [1.32, 9.01, 9.64], [1.3, 6.52, 10.84], [-1.44, 6.52, 10.79], [3.91, 6.74, 10.91], [6.65, 4.18, 11.84], [-1.61, 4.4, 11.84], [1.41, 4.21, 11.96], [2.62, 9.94, 12.4], [3.97, 7.94, 12.98], [1.4, 7.93, 13.02], [7.11, 8.22, 13.1], [1.3, 2.07, 13.12], [4.23, 10.38, 14.09], [-1.17, 4.24, 14.15], [3.75, 4.26, 14.24], [1.42, 6.36, 15.18], [4.04, 6.64, 15.19], [6.8, 6.61, 15.28], [-1.39, 6.55, 15.31], [1.35, 3.03, 16.49], [4.05, 9.04, 16.51], [1.38, 9.01, 16.57], [6.72, 9.04, 16.63], [4.05, 5.4, 17.7], [6.69, 5.43, 17.69], [1.35, 5.44, 17.74], [-1.38, 5.44, 17.78], [1.37, 7.82, 18.86], [1.34, 1.83, 18.89], [4.01, 7.82, 18.87], [6.7, 7.85, 18.91], [-1.36, 4.29, 20.12], [4.0, 10.28, 20.15], [1.34, 4.27, 20.16], [4.01, 4.25, 20.17], [6.71, 6.68, 21.3], [4.03, 6.66, 21.31], [-1.34, 6.72, 21.34], [1.31, 6.69, 21.37], [-1.38, 3.1, 22.42], [4.05, 9.08, 22.43], [1.3, 3.09, 22.51], [4.04, 3.05, 22.52], [12.07, 11.66, 2.29], [9.45, 11.46, 2.31], [6.68, 11.49, 2.36], [14.8, 11.49, 2.42], [12.1, 15.03, 3.58], [9.43, 9.03, 3.63], [12.08, 9.04, 3.68], [6.76, 9.04, 3.72], [9.4, 12.64, 4.83], [6.76, 12.62, 4.83], [12.13, 12.61, 4.87], [14.86, 12.62, 4.9], [12.12, 10.23, 5.99], [12.13, 16.21, 5.96], [9.45, 10.24, 6.0], [6.75, 10.21, 6.01], [14.85, 13.77, 7.28], [9.42, 7.79, 7.26], [12.14, 13.76, 7.23], [9.46, 13.78, 7.26], [6.76, 11.35, 8.44], [9.44, 11.38, 8.41], [14.83, 11.34, 8.47], [12.19, 11.33, 8.5], [14.83, 14.95, 9.57], [9.4, 8.98, 9.56], [12.09, 15.01, 9.52], [9.57, 15.03, 9.52], [9.53, 12.56, 10.89], [6.79, 12.6, 10.91], [12.12, 12.43, 10.96], [14.9, 12.46, 10.96], [6.68, 10.16, 11.79], [9.58, 10.25, 11.95], [9.55, 16.28, 11.82], [12.02, 13.96, 13.07], [9.56, 14.05, 13.09], [14.98, 13.92, 13.01], [9.42, 8.1, 13.18], [12.37, 16.36, 14.23], [6.91, 10.38, 14.23], [11.8, 10.3, 14.18], [9.48, 12.41, 15.18], [12.1, 12.59, 15.2], [14.86, 12.58, 15.25], [6.72, 12.6, 15.33], [9.44, 9.05, 16.48], [12.12, 15.05, 16.52], [9.44, 15.03, 16.58], [14.79, 15.04, 16.62], [12.14, 11.44, 17.71], [14.76, 11.44, 17.72], [9.44, 11.47, 17.77], [6.7, 11.47, 17.82], [9.44, 13.85, 18.87], [9.43, 7.86, 18.89], [12.09, 13.84, 18.88], [14.78, 13.86, 18.89], [6.72, 10.3, 20.13], [12.09, 16.31, 20.14], [9.43, 10.29, 20.16], [12.1, 10.27, 20.17], [14.78, 12.7, 21.3], [12.11, 12.69, 21.32], [6.73, 12.75, 21.35], [9.39, 12.72, 21.38], [6.7, 9.12, 22.42], [12.13, 15.1, 22.43], [9.39, 9.11, 22.52], [12.12, 9.07, 22.51], [0.01, 7.22, 3.01], [5.46, 7.24, 3.21], [2.64, 4.86, 4.13], [5.41, 10.85, 4.2], [2.68, 8.39, 5.46], [0.08, 2.38, 5.52], [-0.01, 5.99, 6.64], [5.38, 5.96, 6.6], [5.4, 9.58, 7.75], [2.78, 3.62, 7.77], [0.04, 1.1, 9.1], [2.64, 7.15, 9.05], [0.04, 4.68, 10.19], [5.89, 5.89, 10.29], [2.81, 2.39, 11.26], [2.68, 5.94, 12.83], [1.38, 4.22, 14.24], [5.48, 8.5, 14.77], [2.78, 2.23, 14.88], [5.36, 4.8, 15.84], [-0.09, 4.79, 16.09], [2.74, 7.17, 17.01], [-0.03, 1.16, 17.09], [2.69, 3.63, 18.37], [5.32, 9.65, 18.38], [5.36, 6.04, 19.5], [0.01, 6.08, 19.54], [-0.03, 2.45, 20.64], [2.68, 8.44, 20.65], [5.38, 10.95, 21.9], [2.68, 4.9, 21.96], [5.38, 7.29, 23.11], [-0.04, 7.33, 23.14], [8.08, 13.25, 3.01], [13.55, 13.26, 3.22], [10.74, 10.89, 4.15], [13.48, 16.88, 4.18], [10.77, 14.41, 5.46], [8.15, 8.41, 5.46], [8.08, 12.01, 6.64], [13.49, 11.97, 6.67], [13.49, 15.6, 7.74], [10.79, 9.61, 7.76], [8.02, 7.17, 9.02], [10.83, 13.1, 9.05], [8.15, 10.82, 10.22], [13.54, 10.72, 10.29], [10.68, 8.27, 11.28], [13.44, 14.38, 11.29], [10.74, 12.03, 12.93], [5.63, 11.94, 12.96], [9.41, 10.24, 14.24], [13.55, 14.4, 14.79], [10.89, 8.24, 14.88], [13.45, 10.82, 15.88], [8.01, 10.85, 16.14], [10.81, 13.2, 17.02], [8.06, 7.22, 17.13], [10.78, 9.66, 18.36], [13.4, 15.68, 18.38], [13.44, 12.07, 19.52], [8.09, 12.1, 19.57], [8.06, 8.48, 20.65], [10.76, 14.46, 20.65], [13.46, 16.97, 21.9], [10.76, 10.92, 21.96], [13.45, 13.31, 23.11], [8.04, 13.36, 23.14], [6.13, 6.48, 12.34]]}, "notes_on_the_results": {"doubts": ["For S in place of Ni, with one Ni vacancy, at the boundary: its route along [001] passes a form with an atom on another element's site, and such routes weren't sought systematically.", "For S in place of Ni, with one Ni vacancy, at the boundary: its route along [1-20] passes a form with an atom on another element's site, and such routes weren't sought systematically.", "For S in place of Ni, with one Ni vacancy, in the perfect crystal: its lowest form has an atom on another element's site, and might come apart. Such forms weren't sought systematically, so other cells may have one that was missed. In r²SCAN, at the relaxations' settings, it lies 0.69 eV under the lowest relaxed form with none, from which its barriers would be that much lower.", "For S in place of Ni, with one Ni vacancy, in the perfect crystal: its route in any direction passes a form with an atom on another element's site, and such routes weren't sought systematically.", "In the perfect crystal a lone Ni vacancy's lowest route passes through antisites in r²SCAN. Those weren't sought systematically beside the guest, so the guest's barrier may be too high, and its values don't compare with that vacancy's."]}, "run_times": ["search for forms and paths on the learned potential PET-MAD, 2 runs (251 atoms): 1,812 to 20,089 s each on 16 vCPUs (AMD EPYC 9755, Intel Xeon).", "r²SCAN relaxations of forms, paths and saddles in the DFT code, 20 runs (251 atoms): 20 to 227 s each on one H100.", "force constants on the learned potential PET-MAD, from which DFT's optimiser starts, 14 runs (251 atoms): 101 to 965 s each on 8 vCPUs (AMD EPYC, AMD EPYC 9755, Intel Xeon).", "search for forms and paths on the learned potential PET-MAD, 17 runs (95 to 251 atoms): 3 to 4,256 s each on 8 vCPUs (AMD EPYC, AMD EPYC 9755, Intel Xeon).", "r²SCAN single point, with a search for lower electronic states, in the DFT code, 6 runs (251 atoms): 58 to 76 s each on one H100.", "PBEsol stresses of the perfect crystal, for its lattice, in the DFT code (3 atoms): 6 s on 16 vCPUs (AMD EPYC).", "PBEsol single point, with a search for lower electronic states, in the DFT code, 2 runs (251 atoms): 29 to 31 s each on one H100.", "RPBE stresses of the perfect crystal, for its lattice, in the DFT code (3 atoms): 6 s on 16 vCPUs (AMD EPYC).", "RPBE single point, with a search for lower electronic states, in the DFT code, 2 runs (251 atoms): 35 to 46 s each on one H100.", "r²SCAN single point, with a search for lower electronic states, in the DFT code (252 atoms): 59 s on one H200.", "PBEsol single point, with a search for lower electronic states, in the DFT code (252 atoms): 736 s on 16 vCPUs (AMD EPYC).", "RPBE single point, with a search for lower electronic states, in the DFT code (252 atoms): 974 s on 16 vCPUs (AMD EPYC).", "r²SCAN relaxations of forms, paths and saddles in the DFT code, 11 runs (95 atoms): 57 to 1,556 s each on 8 vCPUs (AMD EPYC 9755, Intel Xeon).", "r²SCAN single point, with a search for lower electronic states, in the DFT code, 5 runs (95 to 96 atoms): 429 to 548 s each on 8 vCPUs (AMD EPYC, AMD EPYC 9755).", "PBEsol single point, with a search for lower electronic states, in the DFT code, 3 runs (95 to 96 atoms): 203 to 223 s each on 8 vCPUs (AMD EPYC, AMD EPYC 9755).", "RPBE single point, with a search for lower electronic states, in the DFT code, 3 runs (95 to 96 atoms): 197 to 223 s each on 8 vCPUs (AMD EPYC, AMD EPYC 9755)."]}